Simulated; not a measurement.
{"formula": "Zr3TiAs2P2", "space_group": "P3m1", "property": "Bader charges", "method": {"name": "r²SCAN, with Bader's analysis of the density", "program": "our DFT code", "known_error": "In our tests on over 100 crystals, our DFT code's and VASP's mean charges of an element differed by 0.01 e in the median, and by about 0.3 e at most, in perchlorates, where our DFT code's match a calculation with all the electrons."}, "notes": ["Sites are numbered by element in the order of the structure's list, and are given only where an element's atoms differ by 0.05 e or more.", "A Bader charge is not an oxidation state: in a salt it's usually smaller, and in an alloy it also counts how the atoms share the space.", "Our own script averages the atoms' charges, and gives any maximum of the density on a bond between two like atoms of a non-metal or metalloid to those atoms.", "Electrons between the atoms, as in an electride, count as an atom's unless the density has a maximum there."], "values": {"mean_charges_e": {"Zr": 1.68, "Ti": 1.49, "As": -1.44, "P": -1.82}, "charges_of_unlike_sites_e": {"As1": -1.39, "As2": -1.49, "P1": -1.87, "P2": -1.78}, "mean_basin_volumes_Å3": {"Zr": 13.9, "Ti": 10.3, "As": 25.7, "P": 23.0}}, "structure": {"cell": {"a": 3.711, "c": 12.516}, "sites": [["Zr", "1a", 0, 0, 0], ["Zr", "1a", 0, 0, 0.2829], ["Zr", "1b", "1/3", "2/3", 0.5139], ["Ti", "1b", "1/3", "2/3", 0.784], ["As", "1a", 0, 0, 0.6559], ["As", "1b", "1/3", "2/3", 0.1412], ["P", "1c", "2/3", "1/3", 0.3984], ["P", "1c", "2/3", "1/3", 0.8827]], "relaxed_in": "r²SCAN", "starting_structure": "a calculated one from the Open Quantum Materials Database"}, "ground_state": {"method": "r²SCAN", "program": "our DFT code", "energy_above_hull_meV_per_atom": 11, "magnetic_order": "none"}, "run_times": {"this_property": ["Our DFT code, r²SCAN single point with Bader charges (8 atoms, 676 k-points): 24 s on 4 vCPUs (AMD EPYC)."]}}